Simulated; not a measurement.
{"material": "Hf2CoP", "space_group": "P2_1/m (11)", "method": "Plane-wave PAW DFT in our DFT code, on a perfect, fully ordered crystal, which may really be disordered, or stable only at another pressure or temperature. The main method, r²SCAN, relaxed it at 0 K within its space group, and searched its primitive cell for a lower electronic or magnetic state. Its Fermi surface is in r²SCAN, PBEsol, LAK (the meta-GGA of Lebeda, Aschebrock and Kümmel), HSE06 and r²SCAN with spin–orbit coupling, all from that structure and any moments, with no further search. Spin–orbit coupling is left out unless it's named. The interpolated bands were cut into sheets at a row of energies, for a thermal mean at 295 K, and Chambers's formula was summed over the electrons' semiclassical orbits on them, without magnetic breakdown. Except in any section on phonons, the scattering isn't calculated. Every state is assumed to have either the same mean free path λ or the same relaxation time, whose size then cancels from the weak-field Hall coefficient.", "definitions": "The Hall tensor R is that of E = (R B) × J, and is negative for electrons. Its mean is a third of its trace. The Hall density is 1/|eR|, from that mean, and counts the carriers only for a single round pocket. ρλ is the resistivity times an equal path, and its mean is that of the mean conductivity. The Hall mobility is the size of the mean R over the mean resistivity, so in an anisotropic metal it mixes directions. It's left out where the anisotropy is extreme, or puts it above the mobility for every choice of axes. The ballistic conductance is per area of the named plane. x lies along a, y in the plane of a and b, and z at right angles to both.", "tests": "Our tests, as shares of a Hall tensor's largest component (or of 0.5e-10 m³/C, if that is more), for assumed scattering: in the main method, finer meshes and sheets moved about 4,000 metals' tensors at 0 K by a median 0.3%, about one in 100 by over 10%, and the worst by 56%. Our own sum over the triangles stands in for the orbits where the usual sheets failed, where ρλ differs over tenfold between directions, or where the tensors at 0 and 295 K lie very far apart. In PBEsol, VASP with BoltzTraP2 repeated 131 cells of up to 8 atoms within a median 2.5% for equal paths and 5% for equal times, though a tenth were over about 20% off, and the worst 73%. The finer settings moved the mean transverse magnetoresistance at 100 T nm by a median 0.3% of itself and up to 20%, where it's over 0.001%. HSE06's k-mesh is twice as coarse as the others', and neither it nor the phonons' meshes were tested.", "lab_check": "Our Hall coefficients missed their lab check, which was fixed beforehand for equal paths. In 15 nonmagnetic compounds at room temperature, two of them silicides and none an aluminide, the main method's differed from the measured ones by a median 59%, with one sign wrong, and 5 of 14 elements' signs were wrong too. For equal times the compounds' differed by 57%, with no sign wrong. With the phonons' own scattering they differed by 39%, with no sign wrong, in the 14 that gave a value. Most of the measurements are of films or were read off figures, and three doubtful ones were left out. Other studies of three of our worst misses, which we looked for only afterwards, differ from those used by up to tenfold and lie nearer to ours, so these figures may overstate our errors up to twofold.", "doubts": ["Some of these results are doubtful; see the notes after them."], "with_the_phonons'_scattering": {"method": "The linearised Boltzmann equation was solved at 295 K, at each functional's own 0 K lattice and without spin–orbit coupling, with harmonic phonons and their couplings from density-functional perturbation theory. It leaves out thermal expansion, anharmonicity, defects and all other scattering. The mean free path is ρλ over the resistivity, averaged over three axes.", "by_method": {"r²SCAN": {"Hall_coefficient_1e-10_m3_C": {"xx": 2.56, "xz": -1.61, "yy": 1.24, "zx": -0.471, "zz": -2.32, "mean": 0.492}, "resistivity_uohm_cm": {"xx": 66.6, "xz": -16.5, "yy": 37.1, "zx": -16.5, "zz": 43.0, "mean": 43.3}, "mean_free_path_nm": 3.47, "Hall_mobility_cm2_V_s": 1.1, "cell_lengths_A": [5.155, 3.575, 7.371]}}, "the_resistivity's_lab_check": "This method missed its lab check. At room temperature the main method differed from the measured phonon-limited resistivities of 10 compounds by a factor of 1.6 on average (7 too low). Studies of one compound can differ by 70%. It differed from 16 less certain values, most of which include defects' resistance, by a factor of 1.9 on average (15 too low)."}, "Hall_coefficient_at_295_K_for_assumed_scattering_1e-10_m3_C": {"r²SCAN": {"equal_mean_free_paths": {"xx": 3.34, "xz": -1.76, "yy": 0.446, "zx": -0.286, "zz": -2.53, "mean": 0.417}, "equal_relaxation_times": {"xx": 2.14, "xz": -1.84, "yy": 0.925, "zx": -0.549, "zz": -2.86, "mean": 0.07}}, "PBEsol": {"equal_mean_free_paths": {"xx": 2.86, "xz": -1.38, "yy": 0.716, "zx": -0.176, "zz": -2.05, "mean": 0.509}, "equal_relaxation_times": {"xx": 1.57, "xz": -1.48, "yy": 1.06, "zx": -0.45, "zz": -2.53, "mean": 0.031}}, "LAK": {"equal_mean_free_paths": {"xx": 3.34, "xz": -2.06, "yy": 0.549, "zx": -0.439, "zz": -2.92, "mean": 0.324}, "equal_relaxation_times": {"xx": 2.44, "xz": -2.03, "yy": 1.28, "zx": -0.582, "zz": -3.0, "mean": 0.239}}, "HSE06": {"equal_mean_free_paths": {"xx": 3.81, "xz": -2.13, "yy": 0.378, "zx": -0.334, "zz": -2.78, "mean": 0.471}, "equal_relaxation_times": {"xx": 3.43, "xz": -2.14, "yy": 0.866, "zx": -0.346, "zz": -2.93, "mean": 0.454}}, "r²SCAN with spin–orbit coupling": {"equal_mean_free_paths": {"xx": 3.52, "xz": -1.9, "yy": 0.416, "zx": -0.298, "zz": -2.71, "mean": 0.411}, "equal_relaxation_times": {"xx": 2.4, "xz": -1.88, "yy": 1.14, "zx": -0.445, "zz": -2.91, "mean": 0.21}}}, "its_mean_for_equal_paths": {"sign": "All 5 methods with a value have it positive, though they share that assumption.", "range_across_methods_1e-10_m3_C": 0.185, "as_percent_of_their_mean_size": 43.0}, "from_that_mean": {"r²SCAN": {"sign": "as of holes", "Hall_density_1e22_per_cm3": 15.0, "Hall_density_per_atom": 2.4, "Hall_mobility_for_each_nm_of_path_cm2_V_s": 0.276}, "PBEsol": {"sign": "as of holes", "Hall_density_1e22_per_cm3": 12.3, "Hall_density_per_atom": 1.97, "Hall_mobility_for_each_nm_of_path_cm2_V_s": 0.346}, "HSE06": {"sign": "as of holes", "Hall_density_1e22_per_cm3": 13.2, "Hall_density_per_atom": 2.12, "Hall_mobility_for_each_nm_of_path_cm2_V_s": 0.296}, "r²SCAN with spin–orbit coupling": {"sign": "as of holes", "Hall_density_1e22_per_cm3": 15.2, "Hall_density_per_atom": 2.44, "Hall_mobility_for_each_nm_of_path_cm2_V_s": 0.268}}, "by_band_in_r²SCAN_for_equal_paths": {"about": "The bands near the Fermi level, upwards in energy, but for those with next to no part. Two that a screw axis sticks together on a face of the zone count as one.", "bands": [{"percent_of_the_conductivity": 0.4, "part_of_the_mean_Hall_coefficient_1e-10_m3_C": 0.149}, {"percent_of_the_conductivity": 52.2, "part_of_the_mean_Hall_coefficient_1e-10_m3_C": 1.79}, {"percent_of_the_conductivity": 47.4, "part_of_the_mean_Hall_coefficient_1e-10_m3_C": -1.52}]}, "magnetoresistance": {"about": "The rise of the resistivity in a field, in % and to no finer than 0.001, for equal paths. It depends only on the field times the path. A mean is over fields and currents along x, y and z. These values have no lab check.", "transverse_mean": {"r²SCAN": {"100 T nm": 0.82, "1000 T nm": 22.0}, "PBEsol": {"100 T nm": 0.91, "1000 T nm": 25.0}, "LAK": {"100 T nm": 0.79, "1000 T nm": 20.0}, "HSE06": {"100 T nm": 0.88, "1000 T nm": 21.0}, "r²SCAN with spin–orbit coupling": {"100 T nm": 0.73, "1000 T nm": 21.0}}, "longitudinal_mean": {"r²SCAN": {"100 T nm": 0.4, "1000 T nm": 9.6}, "PBEsol": {"100 T nm": 0.44, "1000 T nm": 11.0}, "LAK": {"100 T nm": 0.39, "1000 T nm": 8.8}, "HSE06": {"100 T nm": 0.4, "1000 T nm": 7.8}, "r²SCAN with spin–orbit coupling": {"100 T nm": 0.32, "1000 T nm": 8.9}}, "in_r²SCAN_at_100_T_nm": {"field along x": {"current along x": 0.47, "current along y": 0.64, "current along z": 1.4}, "field along y": {"current along x": 0.48, "current along y": 0.19, "current along z": 0.71}, "field along z": {"current along x": 0.99, "current along y": 0.72, "current along z": 0.54}}}, "Fermi_surface": {"r²SCAN": {"rho_lambda_1e-16_ohm_m2": {"xx": 19.0, "xz": -4.83, "yy": 12.3, "zx": -4.83, "zz": 17.8, "mean": 15.1}, "mean_speed_1e5_m_s": 3.79, "ballistic_conductance_1e15_S_m2": {"(001)": 0.453, "(100)": 0.501, "(010)": 0.568, "(110)": 0.539, "(101)": 0.538, "(011)": 0.54, "(111)": 0.544}}, "PBEsol": {"rho_lambda_1e-16_ohm_m2": {"xx": 18.4, "xz": -4.53, "yy": 11.9, "zx": -4.53, "zz": 17.3, "mean": 14.7}, "mean_speed_1e5_m_s": 3.48, "ballistic_conductance_1e15_S_m2": {"(001)": 0.467, "(100)": 0.51, "(010)": 0.584, "(110)": 0.556, "(101)": 0.547, "(011)": 0.557, "(111)": 0.561}}, "LAK": {"rho_lambda_1e-16_ohm_m2": {"xx": 19.5, "xz": -5.18, "yy": 12.3, "zx": -5.18, "zz": 18.1, "mean": 15.3}, "mean_speed_1e5_m_s": 3.92, "ballistic_conductance_1e15_S_m2": {"(001)": 0.448, "(100)": 0.496, "(010)": 0.566, "(110)": 0.535, "(101)": 0.536, "(011)": 0.537, "(111)": 0.542}}, "HSE06": {"rho_lambda_1e-16_ohm_m2": {"xx": 18.7, "xz": -5.04, "yy": 13.0, "zx": -5.04, "zz": 19.8, "mean": 15.9}, "mean_speed_1e5_m_s": 4.8, "ballistic_conductance_1e15_S_m2": {"(001)": 0.412, "(100)": 0.485, "(010)": 0.537, "(110)": 0.517, "(101)": 0.515, "(011)": 0.507, "(111)": 0.519}}, "r²SCAN with spin–orbit coupling": {"rho_lambda_1e-16_ohm_m2": {"xx": 19.0, "xz": -4.95, "yy": 12.6, "zx": -4.95, "zz": 18.1, "mean": 15.4}, "mean_speed_1e5_m_s": 3.71, "ballistic_conductance_1e15_S_m2": {"(001)": 0.446, "(100)": 0.498, "(010)": 0.554, "(110)": 0.532, "(101)": 0.534, "(011)": 0.528, "(111)": 0.537}}}, "at_0_K": {"Hall_coefficient_1e-10_m3_C": {"r²SCAN": {"equal_mean_free_paths": {"xx": 3.35, "xz": -1.83, "yy": 0.464, "zx": -0.349, "zz": -2.65, "mean": 0.387}, "equal_relaxation_times": {"xx": 2.11, "xz": -1.92, "yy": 0.836, "zx": -0.634, "zz": -2.98, "mean": -0.014}}}, "largest_change_of_a_component_with_finer_meshes_and_sheets_in_r²SCAN": {"equal_mean_free_paths": {"1e-10_m3_C": 0.005, "percent_of_the_largest_component": 0.2}, "equal_relaxation_times": {"1e-10_m3_C": 0.003, "percent_of_the_largest_component": 0.1}}}, "copper_calculated_likewise": {"Hall_coefficient_at_295_K_1e-10_m3_C": {"with_the_phonons'_scattering": {"r²SCAN": -0.399, "PBEsol": -0.389, "RPBE": -0.477}, "equal_mean_free_paths": {"r²SCAN": -0.357, "PBEsol": -0.358, "LAK": -0.35, "HSE06": -0.375}, "equal_relaxation_times": {"r²SCAN": -0.452, "PBEsol": -0.453, "LAK": -0.444, "HSE06": -0.472}}, "transverse_magnetoresistance_at_100_T_nm_percent": {"r²SCAN": 0.027, "PBEsol": 0.027, "LAK": 0.027, "HSE06": 0.028}}, "structure_in_r²SCAN": {"conventional_cell": {"lengths_A": [5.1554, 3.5752, 7.3707], "angles_deg": [90.0, 109.25, 90.0]}, "primitive_vectors_A": [[5.1554, 0.0, 0.0], [0.0, 3.5752, 0.0], [-2.4307, 0.0, 6.9584]], "fractional_sites": [["Hf", 0.2039, 0.25, 0.4188], ["Hf", 0.7961, 0.75, 0.5812], ["Hf", 0.7277, 0.25, 0.9363], ["Hf", 0.2723, 0.75, 0.0637], ["Co", 0.1409, 0.25, 0.7887], ["Co", 0.8591, 0.75, 0.2113], ["P", 0.6382, 0.25, 0.289], ["P", 0.3618, 0.75, 0.711]]}, "notes_on_the_results": {"doubts": ["In HSE06 the program warned of a possible lower state, with a gap or unpaired spins, though true metals can get that warning too. None was searched for.", "In r²SCAN its bands' parts of the mean Hall coefficient for equal paths nearly cancel, so unequal scattering could change even its sign."]}, "run_times": ["r²SCAN relaxation of the crystal, with a search for lower electronic states, in our DFT code (8 atoms): 252 s on 32 vCPUs (AMD EPYC).", "r²SCAN Fermi sheets at 295 K, with their orbits in a magnetic field, in our DFT code (8 atoms): 126 s on 16 vCPUs (AMD EPYC).", "r²SCAN Fermi sheets at 0 K, with their orbits in a magnetic field, in our DFT code, 2 runs (8 atoms): 39 to 102 s each on 16 vCPUs (AMD EPYC).", "PBEsol Fermi sheets at 295 K, with their orbits in a magnetic field, in our DFT code (8 atoms): 109 s on 16 vCPUs (Intel Xeon).", "LAK Fermi sheets at 295 K, with their orbits in a magnetic field, in our DFT code (8 atoms): 259 s on 16 vCPUs (AMD EPYC 9755).", "HSE06 Fermi sheets at 295 K, with their orbits in a magnetic field, in our DFT code (8 atoms): 195 s on 16 vCPUs (AMD EPYC).", "r²SCAN with spin–orbit coupling Fermi sheets at 295 K, with their orbits in a magnetic field, in our DFT code (8 atoms): 485 s on 16 vCPUs (AMD EPYC 9755).", "r²SCAN phonons and their Hall coefficient, in our DFT code (8 atoms): 16,712 s on 32 vCPUs (Intel Xeon)."]}